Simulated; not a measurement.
{"formula": "C16H32O4", "space_group": "P-1", "property": "electric field gradients and quadrupole couplings", "method": {"name": "r²SCAN+rVV10", "program": "dft", "known_error": "In our tests on 74 crystals, 83 quadrupole couplings of various elements lay typically 10% from the measured ones, and within 25% four times in five, though small ones can be far off."}, "notes": ["The gradients are for atoms at rest. Vzz is the tensor's principal value of largest size. A coupling is the size of eQVzz/h, for the isotope's tabulated quadrupole moment Q (Stone, IAEA, INDC(NDS)-0833, 2021). A site's number counts its element's sites in the structure's order.", "Our tests had no ²H. Where water or a CH₃, NH₃ or NH₄ group turns, a measured coupling is an average, and can be far smaller.", "The remaining notes are on the crystal's structure and ground state.", "In a crystal of molecules, the gap in r²SCAN+rVV10 was typically 35 to 45% narrower than by G₀W₀ in our tests."], "caution": "Some of these results are doubtful; see the notes after them.", "structure": {"cell": {"a": 5.797, "b": 7.922, "c": 9.142, "alpha": 99.62, "beta": 97.83, "gamma": 98.85}, "sites": [["C", "2i", 0.0271, 0.0679, 0.0569], ["C", "2i", 0.0698, 0.42, 0.2724], ["C", "2i", 0.0276, 0.1148, 0.6959], ["C", "2i", 0.13, 0.8941, 0.8296], ["C", "2i", 0.1643, 0.7035, 0.7948], ["C", "2i", 0.2701, 0.6531, 0.9406], ["C", "2i", 0.3349, 0.6878, 0.6814], ["C", "2i", 0.4079, 0.1872, 0.6357], ["H", "2i", -0.0507, 0.1242, 0.5821], ["H", "2i", 0.0779, 0.8378, 0.2209], ["H", "2i", 0.034, 0.5518, 0.3014], ["H", "2i", 0.1541, 0.385, 0.3745], ["H", "2i", 0.1464, 0.6549, 0.0208], ["H", "2i", 0.1944, 0.4216, 0.1928], ["H", "2i", 0.1984, 0.1534, 0.0734], ["H", "2i", 0.2592, 0.7168, 0.5745], ["H", "2i", 0.3052, 0.9766, 0.8702], ["H", "2i", 0.3081, 0.5214, 0.9161], ["H", "2i", 0.3251, 0.1912, 0.5215], ["H", "2i", 0.3715, 0.5554, 0.6606], ["H", "2i", 0.4347, 0.7414, 0.9953], ["H", "2i", 0.4596, 0.0599, 0.6362], ["H", "2i", 0.4355, 0.7111, 0.3291], ["H", "2i", 0.5035, 0.7772, 0.7232], ["O", "2i", 0.0328, 0.9368, 0.6889], ["O", "2i", 0.2517, 0.2208, 0.7399]], "relaxed_in": "r²SCAN+rVV10", "starting_structure": "a measured one from the Crystallography Open Database"}, "values": {"sites": {"C1": {"Vzz_1e21_V_per_m2": 2.85, "asymmetry": 0.51}, "C2": {"Vzz_1e21_V_per_m2": 0.48, "asymmetry": 0.38}, "C3": {"Vzz_1e21_V_per_m2": -3.94, "asymmetry": 0.79}, "C4": {"Vzz_1e21_V_per_m2": 3.83, "asymmetry": 0.17}, "C5": {"Vzz_1e21_V_per_m2": 0.36, "asymmetry": 0.04}, "C6": {"Vzz_1e21_V_per_m2": 0.55, "asymmetry": 0.56}, "C7": {"Vzz_1e21_V_per_m2": 0.48, "asymmetry": 0.53}, "C8": {"Vzz_1e21_V_per_m2": 3.98, "asymmetry": 0.06}, "H1": {"Vzz_1e21_V_per_m2": 2.54, "asymmetry": 0.05, "isotope": "2H", "quadrupole_coupling_size_MHz": 0.175, "highest_NQR_line_MHz": 0.134}, "H2": {"Vzz_1e21_V_per_m2": 2.62, "asymmetry": 0.05, "isotope": "2H", "quadrupole_coupling_size_MHz": 0.181, "highest_NQR_line_MHz": 0.138}, "H3": {"Vzz_1e21_V_per_m2": 2.81, "asymmetry": 0.03, "isotope": "2H", "quadrupole_coupling_size_MHz": 0.194, "highest_NQR_line_MHz": 0.147}, "H4": {"Vzz_1e21_V_per_m2": 2.82, "asymmetry": 0.02, "isotope": "2H", "quadrupole_coupling_size_MHz": 0.195, "highest_NQR_line_MHz": 0.147}, "H5": {"Vzz_1e21_V_per_m2": 2.8, "asymmetry": 0.03, "isotope": "2H", "quadrupole_coupling_size_MHz": 0.193, "highest_NQR_line_MHz": 0.146}, "H6": {"Vzz_1e21_V_per_m2": 2.79, "asymmetry": 0.03, "isotope": "2H", "quadrupole_coupling_size_MHz": 0.193, "highest_NQR_line_MHz": 0.146}, "H7": {"Vzz_1e21_V_per_m2": 2.83, "asymmetry": 0.06, "isotope": "2H", "quadrupole_coupling_size_MHz": 0.195, "highest_NQR_line_MHz": 0.149}, "H8": {"Vzz_1e21_V_per_m2": 2.84, "asymmetry": 0.03, "isotope": "2H", "quadrupole_coupling_size_MHz": 0.196, "highest_NQR_line_MHz": 0.149}, "H9": {"Vzz_1e21_V_per_m2": 2.57, "asymmetry": 0.04, "isotope": "2H", "quadrupole_coupling_size_MHz": 0.178, "highest_NQR_line_MHz": 0.135}, "H10": {"Vzz_1e21_V_per_m2": 2.73, "asymmetry": 0.02, "isotope": "2H", "quadrupole_coupling_size_MHz": 0.189, "highest_NQR_line_MHz": 0.143}, "H11": {"Vzz_1e21_V_per_m2": 2.63, "asymmetry": 0.09, "isotope": "2H", "quadrupole_coupling_size_MHz": 0.181, "highest_NQR_line_MHz": 0.14}, "H12": {"Vzz_1e21_V_per_m2": 2.8, "asymmetry": 0.02, "isotope": "2H", "quadrupole_coupling_size_MHz": 0.194, "highest_NQR_line_MHz": 0.146}, "H13": {"Vzz_1e21_V_per_m2": 2.77, "asymmetry": 0.02, "isotope": "2H", "quadrupole_coupling_size_MHz": 0.192, "highest_NQR_line_MHz": 0.145}, "H14": {"Vzz_1e21_V_per_m2": 2.69, "asymmetry": 0.08, "isotope": "2H", "quadrupole_coupling_size_MHz": 0.186, "highest_NQR_line_MHz": 0.143}, "H15": {"Vzz_1e21_V_per_m2": 2.78, "asymmetry": 0.08, "isotope": "2H", "quadrupole_coupling_size_MHz": 0.192, "highest_NQR_line_MHz": 0.148}, "H16": {"Vzz_1e21_V_per_m2": 2.78, "asymmetry": 0.02, "isotope": "2H", "quadrupole_coupling_size_MHz": 0.192, "highest_NQR_line_MHz": 0.145}, "O1": {"Vzz_1e21_V_per_m2": 17.3, "asymmetry": 0.94, "Vzz_axis": "at 34° to its shortest bond (to C)", "isotope": "17O", "quadrupole_coupling_size_MHz": 10.7, "highest_NQR_line_MHz": 2.86}, "O2": {"Vzz_1e21_V_per_m2": 17.8, "asymmetry": 0.96, "Vzz_axis": "at 36° to its shortest bond (to C)", "isotope": "17O", "quadrupole_coupling_size_MHz": 11.0, "highest_NQR_line_MHz": 2.93}}}, "ground_state": {"method": "r²SCAN+rVV10", "program": "dft", "energy_above_hull_meV_per_atom": 138, "magnetic_order": "none"}, "notes_on_the_results": {"notes": ["By Löwdin's projections, O1's p orbital along the axis of Vzz holds 1.25 electrons, and the two across it 1.74 each on average; O2's p orbital along the axis of Vzz holds 1.25 electrons, and the two across it 1.75 each on average. These counts move charge from anions to cations, so they compare only between sites with like neighbours, and to about 0.03 electron. In our tests such counts followed large changes of a gradient, but not always those of about 10%.", "Where the asymmetry is near 1, Vzz's sign and axis say little.", "The remaining notes are on the crystal's structure and ground state.", "Its volume ends 11% smaller and its cell's a ends 7% shorter than in the measured structure from which it began. The calculation leaves out thermal and zero-point expansion."]}, "run_times": {"this_property": ["r²SCAN+rVV10 single point with electric field gradients (52 atoms, 96 k-points): 26 s on 16 vCPUs (Intel Xeon).", "r²SCAN+rVV10 single point (52 atoms, 96 k-points): 45 s on 16 vCPUs (Intel Xeon).", "Together these used 19 vCPU-minutes."]}}